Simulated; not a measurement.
{"formula": "TlMo3Se3", "space_group": "P6_3/m", "property": "electric field gradients and quadrupole couplings", "method": {"name": "r²SCAN+rVV10", "program": "dft", "known_error": "These runs use's own PAW data, which differ from the ground state's."}, "notes": ["The gradients are for atoms at rest. Vzz is the tensor's principal value of largest size. A coupling is the size of eQVzz/h, for the isotope's tabulated quadrupole moment Q (Stone, IAEA, INDC(NDS)-0833, 2021).", "Spin–orbit coupling is left out, which can move the gradients at and beside Tl. In our tests it moved some heavy elements' by next to nothing, and Bi's in Bi₂Se₃ by over half.", "We haven't compared a gradient at Tl with measurement, so the known error doesn't cover it."], "caution": "Some of these results are doubtful; see the notes after them.", "values": {"sites": {"Tl": {"Vzz_1e21_V_per_m2": 3.33, "asymmetry": 0.0}, "Mo": {"Vzz_1e21_V_per_m2": -6.6, "asymmetry": 0.77, "Vzz_axis": "along c", "isotope": "95Mo", "quadrupole_coupling_size_MHz": 3.51, "highest_NQR_line_MHz": 0.966}, "Se": {"Vzz_1e21_V_per_m2": -7.63, "asymmetry": 0.71}}}, "structure": {"cell": {"a": 8.982, "c": 4.483}, "sites": [["Tl", "2c", "1/3", "2/3", 0.25], ["Mo", "6h", 0.1509, -0.0323, 0.25], ["Se", "6h", -0.0662, 0.6341, 0.25]], "relaxed_in": "r²SCAN+rVV10", "starting_structure": "a calculated one from the Materials Project"}, "ground_state": {"method": "r²SCAN+rVV10", "program": "dft", "energy_above_hull_meV_per_atom": 0, "magnetic_order": "none"}, "notes_on_the_results": {"notes": ["By Löwdin's projections in the DFT code, Mo's d orbitals hold 5.22 electrons, and dxy + dx²−y² − (dxz + dyz)/2 − dz² is 0.00, with z along the axis of Vzz. These counts move charge from anions to cations, so they compare only between sites with like neighbours, and to about 0.03 electron. A positive imbalance makes Vzz more positive, but uneven p orbitals, which aren't counted, often outweigh it.", "At Tl and Se, a coarser mesh of k-points may change the gradient by up to a quarter, or by 0.04 × 10²¹ V/m² where it is small.", "The remaining notes are on the crystal's structure and ground state.", "The crystal's relaxation moved far from the starting structure.", "The ground state's bands, in r²SCAN+rVV10, touch or overlap only slightly, and that functional can close a real gap."]}, "run_times": {"this_property": ["r²SCAN+rVV10 single point with electric field gradients (14 atoms, 686 k-points): 2.8 min on 4 vCPUs (Intel Xeon).", "r²SCAN+rVV10 single point with electric field gradients on a coarser k-mesh as a check (14 atoms, 396 k-points): 42 s on 4 vCPUs (Intel Xeon).", "r²SCAN+rVV10 single point (14 atoms, 225 k-points): 17 s on 16 vCPUs (Intel Xeon).", "Together these used 19 vCPU-minutes."]}}